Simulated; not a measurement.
{"material": "amorphous Zr₇₂Ta₂₈ oxide", "family": "amorphous high-κ oxides", "design": {"base": "Zr", "second": "Ta", "second_percent": 28, "third": null, "third_percent": 0, "fourth": null, "fourth_percent": 0, "nitrogen": 0}, "nominal_atomic_percent": {"O": 68.15, "Ta": 8.92, "Zr": 22.93}, "method": "One cell of this glass, which learned potentials quenched from the melt and DFT then relaxed. One cell's values scatter about the glass's. Springs kept the hot anions from pairing. So fast a quench leaves more disorder than a real glass has, and the composition may really crystallise or unmix. VASP then calculated the cells in r²SCAN+rVV10 at one k-point, without spin. A cell counts as relaxed if no force is over 0.15 eV/Å. A learned potential proposes how the ions follow a strain or a field, and directions in which it slides are pinned. That can leave one cell's modulus a fifth too high. The moduli are Voigt's averages, an upper bound. Neighbours are counted within 1.32 times the cation's usual distance to its three nearest anions, and their means are over the cations. The mean bond length averages each kind of bond's median. The formation energy is from the elements' crystals and molecules, whose runs had their own cutoff and k-meshes, with no correction. The electrons' responses are plain r²SCAN's. The spectrum is of independent electrons on a finer mesh, with the empty bands raised by HSE06's shift. Tauc's line is fitted where α is 30,000 to 200,000 per cm, and no gap is given where it ends well below the cells' lowest transitions. The index is at 633 nm, from ε∞ in a finite field, with that spectrum's dispersion.", "check_against_measurements": {"summary": "Against measurements on dense films and bulk glasses of oxides and oxynitrides, this method's mean error, and its root-mean-square error in a change, were: density 1% low and 5% (45 cases); Young's modulus 18% low and 21% (29 cases); index 1% high and 3% (34 cases); dielectric constant κ 3% low and 37% (76 cases); Tauc gap 13% low and 23% (31 cases, and 1 with no value). Over amorphous materials of all sorts, they were 1% high and 2% for 50 bond lengths, and 1% high and 13% for 53 coordination numbers. No formation energy or thermal conductivity was compared.", "properties": {"density": {"bar": "met", "least_change_taken_as_resolved": "12%"}, "Young's modulus": {"bar": "missed, with an error in a change of 21% (23% among films), against a bar of 11% and 64% for predicting no change", "least_change_taken_as_resolved": "26%"}, "refractive index": {"bar": "missed, with an error in a change of 4.1% among films, against a bar of 3.5% and 19% for predicting no change", "least_change_taken_as_resolved": "7%"}, "dielectric constant κ": {"bar": "missed, with an error in a change of 37% (45% among films), against a bar of 15% and 90% for predicting no change", "least_change_taken_as_resolved": "57%"}, "Tauc gap": {"bar": "missed, with an error in a change of 23%, against a bar of 9% and 39% for predicting no change", "least_change_taken_as_resolved": "26%"}, "mean bond length": {"bar": "missed, with an error in a change of 2.7% among films, against a bar of 2% and 22% for predicting no change", "least_change_taken_as_resolved": "4%"}, "mean coordination number": {"bar": "missed, with an error in a change of 13% (15% among films), against a bar of 10% and 69% for predicting no change", "least_change_taken_as_resolved": "17%"}}}, "known_limit": "In the comparison with measurements, five of nine films with much La or Zr had a calculated κ of 1.6 to 1.8 times the measured one, though two of LaLuO₃ had a third too little. So a rise in κ that comes from adding either may not be real.", "atoms_in_the_cell": {"O": 71, "Ta": 10, "Zr": 23}, "density_g_per_cm3": 6.197, "youngs_modulus_gpa": 115.961, "mean_coordination": 6.455, "mean_bond_length_angstrom": 2.097, "formation_energy_ev_per_atom": -3.437, "bulk_modulus_gpa": 94.017, "shear_modulus_gpa": 44.792, "failures": [], "structure_from_the_learned_potential": {"cubic_cell_side_angstrom": 11.107, "positions_angstrom": {"O": [[10.143, 1.267, 3.491], [5.436, 3.445, 0.963], [0.055, 5.685, 10.142], [5.149, 10.087, 7.276], [2.862, 9.825, 8.36], [7.356, 6.517, 6.083], [5.116, 8.005, 2.024], [3.281, 6.54, 8.315], [6.861, 2.183, 9.938], [9.465, 0.886, 0.207], [8.184, 8.711, 1.57], [5.544, 0.416, 4.59], [8.651, 3.768, 0.359], [0.957, 7.489, 4.379], [0.024, 2.899, 10.895], [10.981, 6.324, 2.286], [4.376, 0.731, 9.672], [5.487, 7.53, 8.016], [0.802, 5.868, 6.981], [7.203, 8.806, 4.244], [1.509, 0.553, 10.731], [10.261, 9.125, 3.35], [4.483, 1.063, 1.0], [1.845, 4.187, 8.43], [3.124, 10.622, 2.985], [0.831, 10.63, 1.825], [10.3, 9.24, 6.295], [8.372, 3.313, 8.078], [9.063, 6.424, 0.692], [2.148, 7.516, 10.351], [2.457, 7.721, 2.27], [3.113, 0.116, 6.017], [6.735, 5.409, 8.469], [0.094, 2.922, 6.047], [0.793, 4.487, 4.358], [6.283, 4.04, 3.424], [8.217, 0.02, 5.618], [3.686, 5.166, 2.883], [4.052, 2.751, 3.293], [10.979, 8.666, 11.106], [2.971, 9.589, 0.325], [3.739, 5.767, 0.138], [0.914, 10.568, 4.699], [5.944, 4.041, 5.947], [5.452, 6.065, 4.573], [4.747, 8.617, 5.165], [10.737, 3.212, 2.135], [9.184, 9.414, 9.387], [2.217, 1.302, 7.982], [7.635, 7.56, 9.809], [7.7, 9.124, 7.228], [5.048, 7.921, 10.602], [9.349, 6.908, 7.92], [8.696, 0.859, 8.265], [0.174, 10.444, 8.499], [10.671, 2.495, 8.561], [7.249, 6.51, 2.772], [3.36, 2.914, 5.606], [2.009, 1.891, 1.888], [10.486, 0.556, 6.457], [0.461, 7.827, 8.616], [1.576, 4.753, 1.489], [9.464, 6.574, 4.724], [8.724, 3.332, 5.509], [4.932, 3.837, 9.252], [3.024, 5.398, 5.266], [8.82, 4.508, 3.106], [1.92, 8.548, 6.419], [6.368, 5.727, 0.217], [3.098, 2.926, 10.705], [5.338, 1.716, 7.354]], "Ta": [[4.482, 4.25, 4.521], [5.106, 2.312, 10.565], [7.451, 7.202, 7.777], [2.826, 0.228, 1.164], [3.501, 7.578, 0.613], [9.318, 10.233, 7.798], [4.044, 0.48, 7.851], [9.641, 2.259, 7.006], [5.75, 7.706, 3.786], [1.44, 6.211, 8.854]], "Zr": [[3.819, 8.394, 7.138], [10.591, 4.829, 0.883], [1.794, 4.087, 6.279], [3.757, 0.987, 4.325], [9.905, 10.709, 4.581], [1.3, 9.266, 3.217], [1.742, 5.935, 3.271], [3.236, 3.64, 1.535], [9.052, 2.314, 10.067], [10.826, 7.298, 6.016], [11.026, 1.346, 1.355], [9.27, 7.387, 2.706], [9.77, 7.505, 10.013], [5.074, 6.023, 9.527], [1.261, 9.478, 10.028], [7.557, 5.027, 4.73], [6.391, 3.444, 7.839], [1.506, 2.428, 9.519], [7.162, 4.537, 1.594], [10.262, 3.312, 4.04], [6.896, 7.66, 0.584], [6.488, 10.119, 5.671], [1.299, 10.452, 6.774]]}}, "structure_relaxed_by_dft": {"cubic_cell_side_angstrom": 11.056, "positions_angstrom": {"O": [[10.081, 1.207, 3.492], [5.425, 3.426, 0.948], [0.051, 5.594, 10.091], [5.155, 10.071, 7.253], [2.878, 9.772, 8.32], [7.177, 6.823, 5.841], [5.169, 7.983, 2.107], [3.311, 6.45, 8.252], [6.834, 2.134, 9.891], [9.4, 0.835, 0.241], [8.198, 8.694, 1.562], [5.485, 0.542, 4.514], [8.611, 3.725, 0.341], [0.948, 7.445, 4.36], [0.005, 2.824, 10.841], [10.937, 6.261, 2.272], [4.338, 0.704, 9.618], [5.466, 7.582, 8.022], [0.814, 5.786, 6.967], [7.278, 9.13, 4.295], [1.51, 0.496, 10.673], [10.23, 9.099, 3.362], [4.51, 1.034, 1.01], [1.822, 4.111, 8.396], [3.111, 10.539, 2.954], [0.844, 10.519, 1.79], [10.184, 9.176, 6.291], [8.315, 3.245, 8.032], [8.986, 6.364, 0.698], [2.183, 7.415, 10.309], [2.454, 7.671, 2.278], [3.13, 0.05, 5.956], [6.702, 5.434, 8.249], [11.027, 2.849, 5.993], [0.771, 4.4, 4.322], [6.248, 4.12, 3.398], [8.208, 0.496, 5.714], [3.654, 5.159, 2.827], [4.052, 2.777, 3.262], [10.946, 8.487, 0.032], [2.985, 9.484, 0.337], [3.757, 5.696, 0.122], [0.879, 10.554, 4.694], [5.878, 4.112, 5.899], [5.299, 6.132, 4.475], [4.792, 8.672, 5.174], [10.686, 3.148, 2.126], [9.153, 9.312, 9.475], [2.166, 1.257, 7.875], [7.584, 7.481, 9.709], [7.687, 9.202, 7.217], [5.043, 7.901, 10.587], [9.266, 6.853, 7.775], [8.629, 0.781, 8.319], [0.215, 10.33, 8.527], [10.57, 2.347, 8.48], [7.306, 6.57, 2.905], [3.309, 2.877, 5.566], [2.025, 1.835, 1.905], [10.49, 0.475, 6.509], [0.444, 7.716, 8.585], [1.557, 4.707, 1.462], [9.45, 6.494, 4.738], [8.595, 3.363, 5.465], [4.951, 3.843, 9.214], [2.942, 5.353, 5.234], [8.758, 4.485, 3.049], [1.871, 8.482, 6.416], [6.353, 5.734, 0.232], [3.073, 2.865, 10.627], [5.359, 1.685, 7.265]], "Ta": [[4.445, 4.284, 4.483], [5.083, 2.277, 10.513], [7.394, 7.273, 7.648], [2.842, 0.203, 1.126], [3.526, 7.502, 0.662], [9.343, 10.149, 7.902], [4.022, 0.476, 7.792], [9.441, 2.131, 6.879], [5.885, 7.784, 3.871], [1.482, 6.106, 8.824]], "Zr": [[3.816, 8.365, 7.07], [10.535, 4.76, 0.881], [1.715, 3.99, 6.22], [3.668, 1.018, 4.257], [9.808, 10.638, 4.627], [1.318, 9.22, 3.24], [1.727, 5.885, 3.269], [3.228, 3.621, 1.497], [9.019, 2.251, 9.999], [10.809, 7.256, 6.05], [10.958, 1.27, 1.372], [9.301, 7.37, 2.707], [9.726, 7.366, 9.956], [5.11, 6.026, 9.471], [1.273, 9.342, 10.024], [7.514, 5.106, 4.695], [6.343, 3.447, 7.767], [1.429, 2.345, 9.445], [7.147, 4.501, 1.564], [10.156, 3.281, 4.009], [6.901, 7.67, 0.584], [6.514, 10.373, 5.696], [1.304, 10.431, 6.757]]}}, "run_times": ["melt and quench on the learned potential PET-MAD-S 1.6 (with VASP's single points, to correct its pressure), 6 runs (97 to 104 atoms): 5,310 to 10,799 s each on 4 vCPUs (AMD EPYC).", "r²SCAN+rVV10 relaxation in VASP, 6 runs (97 to 104 atoms): 208 to 1,345 s each on 16 vCPUs (AMD EPYC, Intel Xeon).", "r²SCAN response to a field in VASP, 4 runs (97 to 104 atoms): 1,460 to 1,926 s each on 16 vCPUs (AMD EPYC).", "r²SCAN+rVV10 force constants in VASP, 4 runs (97 to 104 atoms): 426 to 750 s each on 16 vCPUs (AMD EPYC, Intel Xeon).", "r²SCAN+rVV10 elastic constants in VASP, 6 runs (97 to 104 atoms): 705 to 1,353 s each on 16 vCPUs (AMD EPYC).", "HSE06 levels in VASP, 4 runs (97 to 104 atoms): 166 to 321 s each on 16 vCPUs (AMD EPYC, Intel Xeon).", "r²SCAN optical spectrum in VASP, 4 runs (97 to 104 atoms): 562 to 1,155 s each on 16 vCPUs (AMD EPYC, Intel Xeon)."]}